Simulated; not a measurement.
{"formula": "ScAlN2", "space_group": "Pmc2_1", "property": "point defect", "of": {"defect": "Al on Sc's site"}, "method": {"name": "r²SCAN supercell at one k-point, searched from several starting structures in PBEsol, relaxed in VASP, given its energies by single points in our DFT code, corrected for its size, and set against HSE06's band edges", "program": "VASP 6.6.1 for the supercells' structures, with our DFT code for their energies, our DFT code for the band edges and the permittivity, and pydefect 0.10.1 for the correction", "known_error": "This sort of defect wasn't checked systematically, but donors' levels deeper than 0.1 eV were 0.4 eV from measured ones on average, and anion vacancies' 0.6 eV, and localised holes were up to 0.8 eV too deep; formation energies were 0.5 eV off for Schottky and Frenkel pairs, nearly all in halides, and a like calculation of neutral oxygen vacancies was 0.8 eV off. All those tests but the oxygen vacancies' had VASP's energies for the supercells, and not our DFT code's. The cells weren't relaxed again in our DFT code, which would usually change the energies only slightly."}, "notes": ["Charges from +2 to −2 were calculated, in a supercell of 64 atoms whose images lie 9.9 Å apart. There, at one mean-value k-point, away from Γ, VASP relaxed 14 defect structures with PBEsol, and then, with r²SCAN, the best at each charge that the defect held. A relaxation stops, often at its first step in the second functional, once it is predicted to gain under 4 meV more in the first or 8 meV in the second, and that gain is counted. One that runs out of steps may have up to 50 meV left. The size correction (after Kumagai and Oba) uses a static permittivity of 9.8 to 15.4 by axis.", "The remaining notes are on the crystal's structure and ground state.", "The gap in r²SCAN is typically 20 to 30% too narrow, by our tests."], "caution": "Some of these results are doubtful; see the notes after them.", "values": {"host_band_gap_eV": 4.22, "stable_charges": null, "transition_levels": [{"charges": "+1/0", "above_valence_band_eV": null, "below_conduction_band_eV": null}], "formation_energy_with_fermi_level_at_valence_band_top_eV": {"+1": -0.49, "0": -0.35}, "formation_energy_with_fermi_level_in_mid_gap_eV": -0.35, "growth_for_these_energies": {"favours_the_defect": "most", "chemical_potentials_from_elements_at_0_K_eV": {"Al": -2.23, "Sc": -3.33}, "in_equilibrium_with": ["the phases into which the crystal would decompose, in its place", "solid AlN from the Materials Project"]}, "unpaired_electrons": {"+1": 1, "0": 0}}, "structure": {"cell": {"a": 3.323, "b": 5.904, "c": 4.952}, "sites": [["Sc", "2a", 0, 0.1755, 0], ["Al", "2b", 0.5, 0.3403, 0.4814], ["N", "2a", 0, 0.1831, 0.5643], ["N", "2b", 0.5, 0.3594, 0.1015]], "relaxed_in": "r²SCAN", "starting_structure": "an ordered model of a disordered alloy, made by putting other elements into a structure from the Materials Project or the Crystallography Open Database and relaxing it with the learned potential PET-OMat"}, "ground_state": {"method": "r²SCAN", "program": "our DFT code", "energy_above_hull_meV_per_atom": 197, "magnetic_order": "none"}, "notes_on_the_results": {"notes": ["Its formation energy is below zero at every Fermi level, so either the crystal takes up this defect in bulk, or a competing phase that would limit it isn't listed.", "Aligned by the mean electrostatic potential, HSE06's valence-band top lies 0.62 eV below r²SCAN's, and its conduction-band bottom 0.20 eV above r²SCAN's, whose gap is 3.41 eV with the supercell's settings. Unless it is said below, a deep level stays put while those edges move, so its depth changes by that edge's shift.", "The formation energies and levels are from single points in our DFT code with r²SCAN, at the same k-point, on the structures that VASP relaxed: the perfect cell's and the defect's at charges of +2 and 0, and also as the trapped hole distorts it. The elements' energies are our DFT code's too, as the chemical potentials are. The structures, the spins and the orbitals that decide which states count are VASP's. So are r²SCAN's own gap and band edges above.", "At the level (+1/0) the hole is localised on and around one N (one with 2 Al and 3 Sc neighbours), though it is at the point of spreading. Its energy is taken from the orbital that it empties, in the distorted cell with that orbital filled, since r²SCAN would spread it out, and moves with the valence-band top from r²SCAN to HSE06. In our tests holes that spread this far over their neighbours came out 0.2 to 0.3 eV too deep in a cell of the usual size.", "At a charge of 0, it has 4 N at 1.91 to 2.01 Å, where Sc had 4 N at 2.05 to 2.16 Å. At a charge of +1 the defect has the localised hole. 23% of its orbital is on one N, with 30% in all on three more N, up to 4.8 Å away. The first N's 2 bonds to Al, of 1.94 Å, lengthen by 0.02 Å, and its 3 bonds to Sc, of 2.14 to 2.88 Å, change by between −0.05 and +0.06 Å.", "These energies put the crystal 197 meV per atom above its competing phases of other formulas, so it is taken as level with them, which narrows the chemical potentials' range or fixes them.", "These further numbers aren't settled. The distortion that traps the hole costs 0.31 eV, so that its light would peak at 3.77 eV.", "N₂ is taken as no richer than at 1000 K and 1 bar, and all else is at 0 K. With the Fermi level less than 0.49 eV above the valence-band top its energy is below zero, so it would form until it had pushed the Fermi level back. No growth is in equilibrium with so unstable a crystal. Its own atoms' chemical potentials are on average 0.20 eV higher than those that are used, and one element's may be several times that, which would shift the formation energies, but not the levels.", "At a charge of +1 the hole is no deeper than so loose a carrier can come out too deep, so it may not be localised at all. An electron that might trap itself beside it wasn't sought. Only the nearest neighbours are listed, so longer bonds may be left out. HSE06 often makes so wide a gap too narrow, by a few tenths of an eV or, in the widest, by over 2 eV, so levels may lie further from one edge or both than is given, and one just inside the true gap may be missed. The edges' error also passes into the formation energies of charged states, and of those with a shallow or localised carrier.", "With two or more holes, this defect may have a lower structure than the search found, since the atoms around it can then bond or move in more ways than were tried. So the values that this is likeliest to change aren't given, and the others are for the structures that were found.", "The remaining notes are on the crystal's structure and ground state.", "Another structure of this formula, one from the Materials Project in space group Pna2_1, lies 20 meV per atom below the crystal."]}, "run_times": {"this_property": ["Our DFT code, r²SCAN single point, 5 runs: from 6 s (8 atoms, 90 k-points) to 42 s (64 atoms, 1 k-point) on 4 vCPUs (Intel Xeon), summing to 2.7 min.", "Our DFT code, HSE06 single point with band energies (8 atoms, 64 k-points, bands at 2 k-points): 16 s on 16 vCPUs (AMD EPYC).", "Our DFT code, r²SCAN single point with band energies, 2 runs (8 atoms, 250 k-points): 10 s (bands at 4 k-points) and 21 s (bands at 18 k-points) on 4 vCPUs (Intel Xeon).", "Our DFT code, r²SCAN DFPT Γ-point phonons, permittivity and Born charges with their ground state (8 atoms, 90 k-points, further k-points of its own for the field's response): 10 s on 16 vCPUs (AMD EPYC).", "pydefect, finite-size charge corrections, 21 runs: 2 to 4 s each on 4 vCPUs, summing to 51 s.", "Its runs, timed or not, include those on the perfect crystal, and any on an element, but not those behind its hull of competing phases."]}}